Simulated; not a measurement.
{"series": "X–H → H in one of that atom's back bonds (X is the site's own atom), at the dangling bond that H106 leaves in a stack of SiO₂ on relaxed Si₀.₇₅Ge₀.₂₅(001), and in stacks of the same bonding, by the channel's share of Ge", "what_changes": "the channel's share of Ge", "about": "These values are gathered from the members' own records, and the series may have further members that aren't given here. A pair of members is compared in the methods that have both. The methods disagree on it if two put it in opposite orders, each by more than any stated margin, and it's otherwise too close to tell if one is within that margin. Signs are counted likewise. A percentage is null where the mean size is within the margin. Agreement between methods doesn't show that they're right.", "quantities": [{"quantity": "the barrier from the start, in eV", "methods_and_checks": [{"for": ["50%: a dangling bond on Ge, backed by two Si and one Ge, with Si₀.₅Ge₀.₅"], "about": "Plane-wave PAW DFT, with waves that fade out about a cutoff of 510 eV and end at 561, the one k-point (¼, ¼, ¼) and 0.01 eV of Gaussian smearing. A learned potential proposed each route, and r²SCAN and HSE06 each relaxed its ends and its elastic band, unless a member's note says otherwise. The other hybrids are single points on HSE06's path, and the other functionals on r²SCAN's. Each member has its own lowest route, so the partner atoms can differ, as well as what the series changes. A route has a start and an end. Each is this route's own local minimum, with the reactants or the products side by side, and their lowest form can lie well under it. Against 10 measured activation energies of H₂'s reaction with dangling bonds and of the H's loss, with zero-point terms, HSE06 was 0.35 eV off on average (16% of their size). That missed our marks, but beat predicting no change between like cases. The others' mean misses were: HISS 0.36 eV (17%), r²SCAN 0.39 eV (18%). At the Si and Ge of a channel, its barriers counted from H₂ in the gas were on average 0.33 eV too low (21%), and its energies to free an H atom 0.48 eV too high (18%). Some of the measured barriers count from H₂ dissolved in the oxide, which could move that first error by 0.1 eV (6%) either way. Those are all in Si, SiGe, SiC or SiO₂, and no other material's, passivant's or step's energy was checked."}, {"for": ["75%: a dangling bond on Ge, backed by two Si and one Ge, with Si₀.₂₅Ge₀.₇₅"], "about": "Plane-wave PAW DFT, with waves that fade out about a cutoff of 510 eV and end at 561, the one k-point (¼, ¼, ¼) and 0.01 eV of Gaussian smearing. A learned potential proposed each route, and r²SCAN and HSE06 each relaxed its ends and its elastic band, unless a member's note says otherwise. The other hybrids are single points on HSE06's path, and the other functionals on r²SCAN's. Each member has its own lowest route, so the partner atoms can differ, as well as what the series changes. A route has a start and an end. Each is this route's own local minimum, with the reactants or the products side by side, and their lowest form can lie well under it. Against 10 measured activation energies of H₂'s reaction with dangling bonds and of the H's loss, with zero-point terms, HSE06 was 0.35 eV off on average (16% of their size). That missed our marks, but beat predicting no change between like cases. The others' mean misses were: HISS 0.36 eV (17%), r²SCAN 0.39 eV (18%). At the Si and Ge of a channel, its barriers counted from H₂ in the gas were on average 0.33 eV too low (21%), and its energies to free an H atom 0.48 eV too high (18%). Some of the measured barriers count from H₂ dissolved in the oxide, which could move that first error by 0.1 eV (6%) either way. Those are all in Si, SiGe, SiC or SiO₂, and no other material's, passivant's or step's energy was checked. On SiO₂ on relaxed Si₀.₂₅Ge₀.₇₅(001): The alloy's order has two planes of pure Ge and two of half Ge in turn, which a trend with depth will follow."}], "members": [{"member": "50%: a dangling bond on Ge, backed by two Si and one Ge, with Si₀.₅Ge₀.₅", "note": "In r²SCAN another route's end, with the products placed otherwise, lies 0.52 eV under this one's, so the barrier from there is that much higher. The two paths differ in whether Ge91–Ge102 changes, so some of the functionals' spread may come from that.", "HSE06": 1.63, "HISS": 1.8, "r²SCAN": 1.56, "RPBE": 1.44}, {"member": "75%: a dangling bond on Ge, backed by two Si and one Ge, with Si₀.₂₅Ge₀.₇₅", "note": "In r²SCAN another route's end, with the products placed otherwise, lies 0.51 eV under this one's, so the barrier from there is that much higher. The two paths differ in whether Ge91–Ge102 changes, so some of the functionals' spread may come from that.", "HSE06": 1.63, "HISS": 1.8, "r²SCAN": 1.56, "RPBE": 1.44}], "agreement": {"margin": 0.05, "all methods": {"on_each_member's_sign": {"agree": 2, "disagree": 0}, "on_each_pair's_order": {"agree": 0, "disagree": 0, "too_close_to_tell": 1}}, "HISS against HSE06": {"on_each_member's_sign": {"agree": 2, "disagree": 0}, "on_each_pair's_order": {"agree": 0, "disagree": 0, "too_close_to_tell": 1}, "mean_difference": 0.17, "mean_absolute_difference_as_percent_of_the_mean_size": 10.4, "mean_absolute_difference_in_changes_between_members_as_percent_of_their_mean_size": null}, "r²SCAN against HSE06": {"on_each_member's_sign": {"agree": 2, "disagree": 0}, "on_each_pair's_order": {"agree": 0, "disagree": 0, "too_close_to_tell": 1}, "mean_difference": -0.07, "mean_absolute_difference_as_percent_of_the_mean_size": 4.3, "mean_absolute_difference_in_changes_between_members_as_percent_of_their_mean_size": null}, "RPBE against HSE06": {"on_each_member's_sign": {"agree": 2, "disagree": 0}, "on_each_pair's_order": {"agree": 0, "disagree": 0, "too_close_to_tell": 1}, "mean_difference": -0.19, "mean_absolute_difference_as_percent_of_the_mean_size": 11.7, "mean_absolute_difference_in_changes_between_members_as_percent_of_their_mean_size": null}}}, {"quantity": "the reverse barrier, in eV", "methods_and_checks": [{"for": ["50%: a dangling bond on Ge, backed by two Si and one Ge, with Si₀.₅Ge₀.₅"], "about": "Plane-wave PAW DFT, with waves that fade out about a cutoff of 510 eV and end at 561, the one k-point (¼, ¼, ¼) and 0.01 eV of Gaussian smearing. A learned potential proposed each route, and r²SCAN and HSE06 each relaxed its ends and its elastic band, unless a member's note says otherwise. The other hybrids are single points on HSE06's path, and the other functionals on r²SCAN's. Each member has its own lowest route, so the partner atoms can differ, as well as what the series changes. A route has a start and an end. Each is this route's own local minimum, with the reactants or the products side by side, and their lowest form can lie well under it. Against 10 measured activation energies of H₂'s reaction with dangling bonds and of the H's loss, with zero-point terms, HSE06 was 0.35 eV off on average (16% of their size). That missed our marks, but beat predicting no change between like cases. The others' mean misses were: HISS 0.36 eV (17%), r²SCAN 0.39 eV (18%). At the Si and Ge of a channel, its barriers counted from H₂ in the gas were on average 0.33 eV too low (21%), and its energies to free an H atom 0.48 eV too high (18%). Some of the measured barriers count from H₂ dissolved in the oxide, which could move that first error by 0.1 eV (6%) either way. Those are all in Si, SiGe, SiC or SiO₂, and no other material's, passivant's or step's energy was checked."}, {"for": ["75%: a dangling bond on Ge, backed by two Si and one Ge, with Si₀.₂₅Ge₀.₇₅"], "about": "Plane-wave PAW DFT, with waves that fade out about a cutoff of 510 eV and end at 561, the one k-point (¼, ¼, ¼) and 0.01 eV of Gaussian smearing. A learned potential proposed each route, and r²SCAN and HSE06 each relaxed its ends and its elastic band, unless a member's note says otherwise. The other hybrids are single points on HSE06's path, and the other functionals on r²SCAN's. Each member has its own lowest route, so the partner atoms can differ, as well as what the series changes. A route has a start and an end. Each is this route's own local minimum, with the reactants or the products side by side, and their lowest form can lie well under it. Against 10 measured activation energies of H₂'s reaction with dangling bonds and of the H's loss, with zero-point terms, HSE06 was 0.35 eV off on average (16% of their size). That missed our marks, but beat predicting no change between like cases. The others' mean misses were: HISS 0.36 eV (17%), r²SCAN 0.39 eV (18%). At the Si and Ge of a channel, its barriers counted from H₂ in the gas were on average 0.33 eV too low (21%), and its energies to free an H atom 0.48 eV too high (18%). Some of the measured barriers count from H₂ dissolved in the oxide, which could move that first error by 0.1 eV (6%) either way. Those are all in Si, SiGe, SiC or SiO₂, and no other material's, passivant's or step's energy was checked. On SiO₂ on relaxed Si₀.₂₅Ge₀.₇₅(001): The alloy's order has two planes of pure Ge and two of half Ge in turn, which a trend with depth will follow."}], "members": [{"member": "50%: a dangling bond on Ge, backed by two Si and one Ge, with Si₀.₅Ge₀.₅", "note": "In r²SCAN another route's end, with the products placed otherwise, lies 0.52 eV under this one's, so the barrier from there is that much higher. The two paths differ in whether Ge91–Ge102 changes, so some of the functionals' spread may come from that.", "HSE06": 0.22, "HISS": 0.22, "r²SCAN": 0.17, "RPBE": 0.19}, {"member": "75%: a dangling bond on Ge, backed by two Si and one Ge, with Si₀.₂₅Ge₀.₇₅", "note": "In r²SCAN another route's end, with the products placed otherwise, lies 0.51 eV under this one's, so the barrier from there is that much higher. The two paths differ in whether Ge91–Ge102 changes, so some of the functionals' spread may come from that.", "HSE06": 0.25, "HISS": 0.25, "r²SCAN": 0.18, "RPBE": 0.22}], "agreement": {"margin": 0.05, "all methods": {"on_each_member's_sign": {"agree": 2, "disagree": 0}, "on_each_pair's_order": {"agree": 0, "disagree": 0, "too_close_to_tell": 1}}, "HISS against HSE06": {"on_each_member's_sign": {"agree": 2, "disagree": 0}, "on_each_pair's_order": {"agree": 0, "disagree": 0, "too_close_to_tell": 1}, "mean_difference": 0.0, "mean_absolute_difference_as_percent_of_the_mean_size": 0.0, "mean_absolute_difference_in_changes_between_members_as_percent_of_their_mean_size": null}, "r²SCAN against HSE06": {"on_each_member's_sign": {"agree": 2, "disagree": 0}, "on_each_pair's_order": {"agree": 0, "disagree": 0, "too_close_to_tell": 1}, "mean_difference": -0.06, "mean_absolute_difference_as_percent_of_the_mean_size": 25.5, "mean_absolute_difference_in_changes_between_members_as_percent_of_their_mean_size": null}, "RPBE against HSE06": {"on_each_member's_sign": {"agree": 2, "disagree": 0}, "on_each_pair's_order": {"agree": 0, "disagree": 0, "too_close_to_tell": 1}, "mean_difference": -0.03, "mean_absolute_difference_as_percent_of_the_mean_size": 12.8, "mean_absolute_difference_in_changes_between_members_as_percent_of_their_mean_size": null}}}, {"quantity": "the reaction energy, in eV", "methods_and_checks": [{"for": ["50%: a dangling bond on Ge, backed by two Si and one Ge, with Si₀.₅Ge₀.₅"], "about": "Plane-wave PAW DFT, with waves that fade out about a cutoff of 510 eV and end at 561, the one k-point (¼, ¼, ¼) and 0.01 eV of Gaussian smearing. A learned potential proposed each route, and r²SCAN and HSE06 each relaxed its ends and its elastic band, unless a member's note says otherwise. The other hybrids are single points on HSE06's path, and the other functionals on r²SCAN's. Each member has its own lowest route, so the partner atoms can differ, as well as what the series changes. A route has a start and an end. Each is this route's own local minimum, with the reactants or the products side by side, and their lowest form can lie well under it. Against 10 measured activation energies of H₂'s reaction with dangling bonds and of the H's loss, with zero-point terms, HSE06 was 0.35 eV off on average (16% of their size). That missed our marks, but beat predicting no change between like cases. The others' mean misses were: HISS 0.36 eV (17%), r²SCAN 0.39 eV (18%). At the Si and Ge of a channel, its barriers counted from H₂ in the gas were on average 0.33 eV too low (21%), and its energies to free an H atom 0.48 eV too high (18%). Some of the measured barriers count from H₂ dissolved in the oxide, which could move that first error by 0.1 eV (6%) either way. Those are all in Si, SiGe, SiC or SiO₂, and no other material's, passivant's or step's energy was checked."}, {"for": ["75%: a dangling bond on Ge, backed by two Si and one Ge, with Si₀.₂₅Ge₀.₇₅"], "about": "Plane-wave PAW DFT, with waves that fade out about a cutoff of 510 eV and end at 561, the one k-point (¼, ¼, ¼) and 0.01 eV of Gaussian smearing. A learned potential proposed each route, and r²SCAN and HSE06 each relaxed its ends and its elastic band, unless a member's note says otherwise. The other hybrids are single points on HSE06's path, and the other functionals on r²SCAN's. Each member has its own lowest route, so the partner atoms can differ, as well as what the series changes. A route has a start and an end. Each is this route's own local minimum, with the reactants or the products side by side, and their lowest form can lie well under it. Against 10 measured activation energies of H₂'s reaction with dangling bonds and of the H's loss, with zero-point terms, HSE06 was 0.35 eV off on average (16% of their size). That missed our marks, but beat predicting no change between like cases. The others' mean misses were: HISS 0.36 eV (17%), r²SCAN 0.39 eV (18%). At the Si and Ge of a channel, its barriers counted from H₂ in the gas were on average 0.33 eV too low (21%), and its energies to free an H atom 0.48 eV too high (18%). Some of the measured barriers count from H₂ dissolved in the oxide, which could move that first error by 0.1 eV (6%) either way. Those are all in Si, SiGe, SiC or SiO₂, and no other material's, passivant's or step's energy was checked. On SiO₂ on relaxed Si₀.₂₅Ge₀.₇₅(001): The alloy's order has two planes of pure Ge and two of half Ge in turn, which a trend with depth will follow."}], "members": [{"member": "50%: a dangling bond on Ge, backed by two Si and one Ge, with Si₀.₅Ge₀.₅", "note": "In r²SCAN another route's end, with the products placed otherwise, lies 0.52 eV under this one's, so the barrier from there is that much higher. The two paths differ in whether Ge91–Ge102 changes, so some of the functionals' spread may come from that.", "HSE06": 1.42, "HISS": 1.59, "r²SCAN": 1.4, "RPBE": 1.25}, {"member": "75%: a dangling bond on Ge, backed by two Si and one Ge, with Si₀.₂₅Ge₀.₇₅", "note": "In r²SCAN another route's end, with the products placed otherwise, lies 0.51 eV under this one's, so the barrier from there is that much higher. The two paths differ in whether Ge91–Ge102 changes, so some of the functionals' spread may come from that.", "HSE06": 1.39, "HISS": 1.55, "r²SCAN": 1.37, "RPBE": 1.22}], "agreement": {"margin": 0.05, "all methods": {"on_each_member's_sign": {"agree": 2, "disagree": 0}, "on_each_pair's_order": {"agree": 0, "disagree": 0, "too_close_to_tell": 1}}, "HISS against HSE06": {"on_each_member's_sign": {"agree": 2, "disagree": 0}, "on_each_pair's_order": {"agree": 0, "disagree": 0, "too_close_to_tell": 1}, "mean_difference": 0.165, "mean_absolute_difference_as_percent_of_the_mean_size": 11.7, "mean_absolute_difference_in_changes_between_members_as_percent_of_their_mean_size": null}, "r²SCAN against HSE06": {"on_each_member's_sign": {"agree": 2, "disagree": 0}, "on_each_pair's_order": {"agree": 0, "disagree": 0, "too_close_to_tell": 1}, "mean_difference": -0.02, "mean_absolute_difference_as_percent_of_the_mean_size": 1.4, "mean_absolute_difference_in_changes_between_members_as_percent_of_their_mean_size": null}, "RPBE against HSE06": {"on_each_member's_sign": {"agree": 2, "disagree": 0}, "on_each_pair's_order": {"agree": 0, "disagree": 0, "too_close_to_tell": 1}, "mean_difference": -0.17, "mean_absolute_difference_as_percent_of_the_mean_size": 12.1, "mean_absolute_difference_in_changes_between_members_as_percent_of_their_mean_size": null}}}, {"quantity": "the top's height over the separated reactants, with the site neutral, any molecule in the gas and any carrier at the band edge of the material that each member names, in eV", "methods_and_checks": [{"for": ["50%: a dangling bond on Ge, backed by two Si and one Ge, with Si₀.₅Ge₀.₅"], "about": "Plane-wave PAW DFT, with waves that fade out about a cutoff of 510 eV and end at 561, the one k-point (¼, ¼, ¼) and 0.01 eV of Gaussian smearing. A learned potential proposed each route, and r²SCAN and HSE06 each relaxed its ends and its elastic band, unless a member's note says otherwise. The other hybrids are single points on HSE06's path, and the other functionals on r²SCAN's. Each member has its own lowest route, so the partner atoms can differ, as well as what the series changes. A route has a start and an end. Each is this route's own local minimum, with the reactants or the products side by side, and their lowest form can lie well under it. Against 10 measured activation energies of H₂'s reaction with dangling bonds and of the H's loss, with zero-point terms, HSE06 was 0.35 eV off on average (16% of their size). That missed our marks, but beat predicting no change between like cases. The others' mean misses were: HISS 0.36 eV (17%), r²SCAN 0.39 eV (18%). At the Si and Ge of a channel, its barriers counted from H₂ in the gas were on average 0.33 eV too low (21%), and its energies to free an H atom 0.48 eV too high (18%). Some of the measured barriers count from H₂ dissolved in the oxide, which could move that first error by 0.1 eV (6%) either way. Those are all in Si, SiGe, SiC or SiO₂, and no other material's, passivant's or step's energy was checked."}, {"for": ["75%: a dangling bond on Ge, backed by two Si and one Ge, with Si₀.₂₅Ge₀.₇₅"], "about": "Plane-wave PAW DFT, with waves that fade out about a cutoff of 510 eV and end at 561, the one k-point (¼, ¼, ¼) and 0.01 eV of Gaussian smearing. A learned potential proposed each route, and r²SCAN and HSE06 each relaxed its ends and its elastic band, unless a member's note says otherwise. The other hybrids are single points on HSE06's path, and the other functionals on r²SCAN's. Each member has its own lowest route, so the partner atoms can differ, as well as what the series changes. A route has a start and an end. Each is this route's own local minimum, with the reactants or the products side by side, and their lowest form can lie well under it. Against 10 measured activation energies of H₂'s reaction with dangling bonds and of the H's loss, with zero-point terms, HSE06 was 0.35 eV off on average (16% of their size). That missed our marks, but beat predicting no change between like cases. The others' mean misses were: HISS 0.36 eV (17%), r²SCAN 0.39 eV (18%). At the Si and Ge of a channel, its barriers counted from H₂ in the gas were on average 0.33 eV too low (21%), and its energies to free an H atom 0.48 eV too high (18%). Some of the measured barriers count from H₂ dissolved in the oxide, which could move that first error by 0.1 eV (6%) either way. Those are all in Si, SiGe, SiC or SiO₂, and no other material's, passivant's or step's energy was checked. On SiO₂ on relaxed Si₀.₂₅Ge₀.₇₅(001): The alloy's order has two planes of pure Ge and two of half Ge in turn, which a trend with depth will follow."}], "members": [{"member": "50%: a dangling bond on Ge, backed by two Si and one Ge, with Si₀.₅Ge₀.₅", "note": "In r²SCAN another route's end, with the products placed otherwise, lies 0.52 eV under this one's, so the barrier from there is that much higher. The two paths differ in whether Ge91–Ge102 changes, so some of the functionals' spread may come from that.", "HSE06": 1.63, "HISS": 1.8, "r²SCAN": 1.56, "RPBE": 1.44}, {"member": "75%: a dangling bond on Ge, backed by two Si and one Ge, with Si₀.₂₅Ge₀.₇₅", "note": "In r²SCAN another route's end, with the products placed otherwise, lies 0.51 eV under this one's, so the barrier from there is that much higher. The two paths differ in whether Ge91–Ge102 changes, so some of the functionals' spread may come from that.", "HSE06": 1.63, "HISS": 1.79, "r²SCAN": 1.56, "RPBE": 1.44}], "agreement": {"margin": 0.05, "all methods": {"on_each_member's_sign": {"agree": 2, "disagree": 0}, "on_each_pair's_order": {"agree": 0, "disagree": 0, "too_close_to_tell": 1}}, "HISS against HSE06": {"on_each_member's_sign": {"agree": 2, "disagree": 0}, "on_each_pair's_order": {"agree": 0, "disagree": 0, "too_close_to_tell": 1}, "mean_difference": 0.165, "mean_absolute_difference_as_percent_of_the_mean_size": 10.1, "mean_absolute_difference_in_changes_between_members_as_percent_of_their_mean_size": null}, "r²SCAN against HSE06": {"on_each_member's_sign": {"agree": 2, "disagree": 0}, "on_each_pair's_order": {"agree": 0, "disagree": 0, "too_close_to_tell": 1}, "mean_difference": -0.07, "mean_absolute_difference_as_percent_of_the_mean_size": 4.3, "mean_absolute_difference_in_changes_between_members_as_percent_of_their_mean_size": null}, "RPBE against HSE06": {"on_each_member's_sign": {"agree": 2, "disagree": 0}, "on_each_pair's_order": {"agree": 0, "disagree": 0, "too_close_to_tell": 1}, "mean_difference": -0.19, "mean_absolute_difference_as_percent_of_the_mean_size": 11.7, "mean_absolute_difference_in_changes_between_members_as_percent_of_their_mean_size": null}}}]}